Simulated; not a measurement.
{"formula": "Sr5GeSb2", "space_group": "Pnma", "property": "orbital make-up of the electronic states", "method": {"name": "r²SCAN+rVV10, with Löwdin's projections of the states", "program": "our DFT code", "known_error": "In our tests on 61 crystals, our DFT code and VASP agreed within 0.05 eV on a centre and 1 point on a share nine times in ten, but another choice of orbitals often changes a share by 10 to 60% of itself, and typically moves a centre by 0.1 eV, or by 0.3 for an early metal's d and 0.7 for a metal's p."}, "notes": ["Our DFT code projects the states on free atoms' orbitals, made orthogonal by Löwdin's method, and our own script averages over energy, so counts and shares are approximate.", "A shell's centre is the mean energy of the middle 80% of its filled states, over all its element's atoms, and its marks are the means around their 10% and 90% points. Its count includes its share of the bonds, so a formally empty shell has one too.", "Energies are from the valence-band top, and states are counted down to −17 eV. A shell may have gaps between its marks, so its centre is a mean and needn't be a level. Weight in a distant band can pull a mark far out, and the centre too.", "The shares of the highest filled and the lowest empty state are means over any states that are degenerate with them. Those within 0.3 eV can differ, since a flatter band nearby can outweigh that state.", "The rest of the states lies in shells that aren't named, such as most elements' outer s, or in no orbital, as between the atoms. Most metals' empty p shells aren't projected on, so their neighbours' counts and shares take in part of that weight.", "The empty d shell of Sr is projected on for the shares, and not for the counts.", "The d shell of Sr is wide enough to take in part of the neighbours' states, so its weight in the filled states can be too high.", "These states are calculated without spin–orbit coupling, which would split Sb 5p.", "The remaining notes are on the crystal's structure and ground state.", "Without spin–orbit coupling, a narrow gap in r²SCAN+rVV10 of a compound of Sb, Te, Hg or Tl can be too wide as well as too narrow."], "structure": {"cell": {"a": 13.579, "b": 9.879, "c": 8.472}, "sites": [["Sr", "4c", 0.0002, 0.25, 0.0511], ["Sr", "4c", 0.1941, 0.25, 0.6571], ["Sr", "4c", 0.285, 0.25, 0.1794], ["Sr", "8d", 0.0838, 0.5248, 0.3306], ["Ge", "4c", 0.0064, 0.25, 0.4468], ["Sb", "8d", 0.1695, 0.0047, 0.9527]], "relaxed_in": "r²SCAN+rVV10", "starting_structure": "a calculated one from the Alexandria database"}, "values": {"filled_shells": {"Ge 4s": {"electrons_per_atom": 1.7, "centre_eV": -6.93, "lower_mark_eV": -7.0, "upper_mark_eV": -6.4}, "Ge 4p": {"electrons_per_atom": 4.4, "centre_eV": -0.52, "lower_mark_eV": -1.6, "upper_mark_eV": -0.1}, "Sb 5s": {"electrons_per_atom": 1.8, "centre_eV": -8.23, "lower_mark_eV": -8.5, "upper_mark_eV": -7.6}, "Sb 5p": {"electrons_per_atom": 4.9, "centre_eV": -1.38, "lower_mark_eV": -2.3, "upper_mark_eV": -0.5}}, "shares_within_0.3_eV_of_the_valence_band_top_percent": {"Ge 4p": 48, "Sr 4d": 30, "Sb 5p": 17, "the rest": 5}, "shares_within_0.3_eV_of_the_conduction_band_bottom_percent": {"Sr 4d": 63, "Ge 4p": 5, "Sb 5p": 4, "Ge 4s": 2, "Sb 5s": 1, "the rest": 25}, "shares_of_the_highest_filled_state_percent": {"Ge 4p": 36, "Sr 4d": 33, "Sb 5p": 29, "the rest": 3}, "shares_of_the_lowest_empty_state_percent": {"Sr 4d": 53, "Ge 4s": 9, "Sb 5s": 5, "Ge 4p": 4, "the rest": 29}}, "ground_state": {"method": "r²SCAN+rVV10", "program": "our DFT code", "energy_above_hull_meV_per_atom": 0, "magnetic_order": "none"}, "run_times": {"this_property": ["Our DFT code, r²SCAN+rVV10 single point with density of states, 2 runs (32 atoms, 36 k-points, 168-point k-mesh for the density of states): 3.0 to 3.3 min each on 16 vCPUs (AMD EPYC).", "Of these, the runs added for the analysis of the shells (methods run: r²SCAN+rVV10) used 48 vCPU-minutes.", "Of these, the runs added for the analysis of the band edges (methods run: r²SCAN+rVV10) used 53 vCPU-minutes.", "A calculation may also rest on runs that weren't added for it."]}}